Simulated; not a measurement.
{"formula": "HfW2Mn9", "space_group": "R-3m", "property": "electric field gradients and quadrupole couplings", "method": {"name": "r²SCAN", "program": "dft", "known_error": "In our tests on 74 crystals, none a known magnet or with a U, 83 quadrupole couplings lay typically 10% from the measured ones, but small ones can be far off, and in four salts with nearly degenerate d orbitals Fe's Mössbauer splittings were mostly 1.6 to 3 times too large."}, "notes": ["The gradients are for atoms at rest. Vzz is the tensor's principal value of largest size. A coupling is the size of eQVzz/h, for the isotope's tabulated quadrupole moment Q (Stone, IAEA, INDC(NDS)-0833, 2021). A site's number counts its element's sites in the structure's order.", "Spin–orbit coupling is left out, which can move the gradients at and beside Hf and W. In our tests it moved some heavy elements' by next to nothing, and Bi's in Bi₂Se₃ by over half.", "We haven't compared a gradient at W with measurement, so the known error doesn't cover it.", "The remaining notes are on the crystal's structure and ground state.", "r²SCAN can give a metal moments that are too large, or that the real one lacks, and can choose the wrong order.", "r²SCAN's large moments on Mn made several metals' volumes over 5% too large in our tests."], "caution": "Some of these results are doubtful; see the notes after them.", "values": {"sites": {"Hf": {"Vzz_1e21_V_per_m2": -9.36, "asymmetry": 0.81, "isotope": "177Hf", "quadrupole_coupling_size_MHz": 763, "highest_NQR_line_MHz": 152}, "W": {"Vzz_1e21_V_per_m2": 2.14, "asymmetry": 0.43}, "Mn1": {"Vzz_1e21_V_per_m2": 2.48, "asymmetry": 0.85, "Vzz_axis": "at 57° to its shortest bond (to Mn)", "isotope": "55Mn", "quadrupole_coupling_size_MHz": 19.7, "highest_NQR_line_MHz": 5.35}, "Mn2": {"Vzz_1e21_V_per_m2": -3.1, "asymmetry": 0.54, "Vzz_axis": "along c", "isotope": "55Mn", "quadrupole_coupling_size_MHz": 24.8, "highest_NQR_line_MHz": 7.07}, "Mn3": {"Vzz_1e21_V_per_m2": -2.42, "asymmetry": 0.85, "isotope": "55Mn", "quadrupole_coupling_size_MHz": 19.3, "highest_NQR_line_MHz": 5.23}}}, "structure": {"cell": {"a": 4.898, "c": 23.813}, "sites": [["Hf", "3a", 0, 0, 0], ["W", "6c", 0, 0, 0.1434], ["Mn", "3b", 0, 0, 0.5], ["Mn", "6c", 0, 0, 0.3373], ["Mn", "18h", 0.1614, 0.8386, 0.2464]], "relaxed_in": "r²SCAN", "starting_structure": "a calculated one from the Alexandria database"}, "ground_state": {"method": "r²SCAN", "program": "dft", "energy_above_hull_meV_per_atom": 168, "magnetic_order": "antiferromagnetic", "kind_of_order_is_decided_in_this_method": false}, "notes_on_the_results": {"notes": ["By Löwdin's projections, Mn1's d orbitals hold 5.83 electrons, and dxy + dx²−y² − (dxz + dyz)/2 − dz² is +0.04, with z along the axis of Vzz; Mn2's d orbitals hold 5.70 electrons, and dxy + dx²−y² − (dxz + dyz)/2 − dz² is 0.00, with z along the axis of Vzz; Mn3's d orbitals hold 5.81 electrons, and dxy + dx²−y² − (dxz + dyz)/2 − dz² is −0.12, with z along the axis of Vzz. These counts move charge from anions to cations, so they compare only between sites with like neighbours, and to about 0.03 electron. A positive imbalance makes Vzz more positive, but uneven p orbitals, which aren't counted, often outweigh it.", "At Hf and W, a coarser mesh of k-points may change the gradient by up to a quarter, or by 0.04 × 10²¹ V/m² where it is small.", "The gradients are those of the magnetic state, whose order, uneven filling of the orbitals or slight distortion can give a site a gradient or an asymmetry that the structure's symmetry forbids. Where it makes a site's atoms differ, the largest is given. Vzz runs from −2.42 to −2.18 at Mn3. An NQR line leaves out the hyperfine field of that order, which would split it.", "Where the asymmetry is near 1, Vzz's sign and axis say little.", "The remaining notes are on the crystal's structure and ground state.", "The magnetic order is undecided, since the lowest states are too close to rank with confidence.", "In its magnetic order, a distortion strains the crystal by up to 0.9% and shifts atoms by up to 0.07 Å, which is averaged out in the structure that is given."]}, "run_times": {"this_property": ["r²SCAN single point with electric field gradients, 2 runs (24 atoms, spin-polarised): 75 s (270 k-points) and 10 min (640 k-points) on 16 vCPUs.", "r²SCAN single point (24 atoms, 270 k-points, spin-polarised): 4.5 min on 16 vCPUs (Intel Xeon).", "Together these used 4.3 vCPU-hours."]}}